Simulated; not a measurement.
{"formula": "Cu2NpBr6", "space_group": "P2_1/c", "property": "refractive index and optical absorption", "method": {"name": "r²SCAN+rVV10 by independent particles, moved to HSE06's gap, without excitons, local fields, phonons or spin–orbit coupling", "program": "dft", "known_error": "We have no test on magnets, and in our tests on 54 other crystals with direct gaps over 1.2 eV, it missed the refractive index measured below the gap by 3% on average."}, "notes": ["Spin–orbit coupling, which is left out, splits a partly filled f shell, and may change the gap and this spectrum markedly.", "The onsets share the error of HSE06's gap. We have no test on such magnets, and in our tests on four magnetic dioxides of actinides HSE06 missed the measured gap by 0.3 eV on average.", "The remaining notes are on the crystal's structure and ground state.", "r²SCAN binds monovalent Cu in halides too weakly against divalent Cu and the metal, by 0.3 to 0.5 eV for each Cu atom in our tests against measurement. So it makes the real CuCl, CuBr and CuI unstable, and halides with less Cu too stable.", "A partly filled 5f shell has several states in r²SCAN, and a calculation can end in one that is up to 0.1 eV per atom above the lowest, with another gap and another ranking of the magnetic orders.", "The ground state's moments on neptunium are the spins alone, without the orbital moments that spin–orbit coupling brings. The real moments on neptunium, and their order, may be quite different, or they may vanish.", "r²SCAN puts the filled 5f levels of neptunium too high and the empty ones too low, so the real gap may be much wider than r²SCAN's, as it was by 1.5 to 2 eV in our tests of three dioxides.", "r²SCAN+rVV10 can choose the wrong magnetic order, or give one to a crystal that really has none."], "caution": "The crystal's structure or ground state is in some doubt; see the notes after the results.", "values": {"refractive_index_at_long_wavelengths": 2.09, "electronic_permittivity": 4.36, "refractive_index_at_589_nm": 2.29, "refractive_index_at_589_nm_by_polarisation": {"along b": 2.14, "at 8° from c": 2.14, "nearly perpendicular to the bc plane": 2.55}, "birefringence_at_long_wavelengths": 0.218, "birefringence_at_589_nm": 0.414, "abbe_number": null, "onset_of_direct_absorption_at_1_per_μm_eV": 2.33, "onset_above_band_gap_eV": 0.02, "onset_of_direct_absorption_at_10_per_μm_eV": 2.55, "direct_absorption_at_589_nm_per_μm": 0, "efficiency_of_an_ideal_solar_cell_0.5_μm_thick_by_direct_absorption_percent": 15.8}, "structure": {"cell": {"a": 6.521, "b": 6.738, "c": 13.401, "beta": 117.89}, "sites": [["Cu", "4e", 0.5446, 0.0972, 0.1004], ["Np", "2a", 0, 0, 0], ["Br", "4e", 0.063, 0.6808, 0.3282], ["Br", "4e", 0.2525, 0.172, 0.4949], ["Br", "4e", 0.4084, 0.6757, 0.6625]], "relaxed_in": "r²SCAN+rVV10", "starting_structure": "a calculated one from the Alexandria database"}, "ground_state": {"method": "r²SCAN+rVV10", "program": "dft", "energy_above_hull_meV_per_atom": 17, "magnetic_order": "antiferromagnetic", "kind_of_order_is_decided_in_this_method": false}, "notes_on_the_results": {"notes": ["Every transition is moved up by 1.24 eV, which makes the least direct gap 2.32 eV, as in HSE06. That is also its band gap, to within 0.02 eV.", "The transition across r²SCAN+rVV10's least direct gap is forbidden or nearly so: its Kane energy 2|p|²/m is under 0.01 eV. The first transition at that point whose mean Kane energy is 1 eV or more lies 2.65 eV higher.", "The polarisations' onsets lie close together: their spread, from where one reaches 1 per μm to where all do, is 0.04 eV.", "Up to 9 eV, the mean ε₂, smoothed by 0.1 eV, has 5 peaks, of which the lowest in energy and the most prominent are 1.6 at 2.6 eV, 2.3 at 3.0 eV, 4.0 at 5.2 eV and 3.1 at 6.3 eV.", "The mean index rises by 0.1906 from 656 to 486 nm, for an Abbe number of 6.8, which doesn't count, since the crystal absorbs at or near those wavelengths.", "Sunlight (AM1.5G) offers 8.8 mA/cm² above the band gap of 2.31 eV, of which a film 500 nm thick on a mirror, with no reflection at its front, absorbs 8.5. With only the radiative loss of a perfect absorber with that gap, a film's efficiency would be 15.8%. That is as uncertain as the absorption near the edge.", "The shift exceeds the gap that it corrects, so the strength of the absorption near the edge is uncertain. Where that absorption is strong, the index is uncertain too, even at long wavelengths. In a magnet one shift for all transitions is crude, and those within an ion's own shell, which colour many such crystals, are missing. Local fields would lower the index and the absorption most for light polarised perpendicular to its chains. With Np, spin–orbit coupling could lower the edge by anything from almost nothing to about 1.2 eV, and no value from this spectrum is corrected for that. If p, d or f levels of Np form a band edge, spin–orbit coupling mixes them, which can brighten a weak or forbidden transition, though not one that parity forbids. r²SCAN+rVV10 misplaces the f levels of Np, so the transitions from or to them are unreliable.", "The remaining notes are on the crystal's structure and ground state.", "The crystal's relaxation moved far from the starting structure.", "The magnetic order is undecided, since the lowest states are too close to rank with confidence.", "The gap depends on the order: in r²SCAN+rVV10 and on the same k-points, another state, with a net moment of 3.0 μB per formula unit, has a gap that is 0.09 eV narrower."]}, "run_times": {"this_property": ["HSE06 single point with band energies, 2 runs (36 atoms, 9 k-points, bands at 9 k-points, spin-polarised): 36 to 38 min each on 32 vCPUs (Intel Xeon).", "PBEsol+U single point, with its SCF unconverged, 2 runs (36 atoms, 9 k-points, spin-polarised): 6.0 to 8.7 min each on 4 vCPUs (Intel Xeon).", "PBEsol+U single point (36 atoms, 9 k-points, spin-polarised): 8.0 min on 16 vCPUs (Intel Xeon).", "PBEsol+U single point (36 atoms, 9 k-points, spin-polarised): 2.4 min on 4 vCPUs (Intel Xeon).", "PBEsol+U search for the lowest filling of the orbitals (36 atoms, 9 k-points, spin-polarised, light settings): 9.0 min on 16 vCPUs (Intel Xeon).", "r²SCAN+rVV10 single point with independent-particle optics, 2 runs (36 atoms, 48 k-points, spin-polarised): 31 min (1 k-point for the optics, 104 empty bands) and 1.7 h (231 empty bands, k·p interpolation between the k-points) on 16 vCPUs (Intel Xeon).", "Together these used 81 vCPU-hours."]}}